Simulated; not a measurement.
{"formula": "KYSiS4", "space_group": "P2_1", "property": "Bader charges", "method": {"name": "r²SCAN, with Bader's analysis of the density", "program": "our DFT code", "known_error": "In our tests on over 100 crystals, our DFT code's and VASP's mean charges of an element differed by 0.01 e in the median, and by about 0.3 e at most, in perchlorates, where our DFT code's match a calculation with all the electrons."}, "notes": ["A Bader charge is not an oxidation state: in a salt it's usually smaller, and in an alloy it also counts how the atoms share the space.", "Our own script averages the atoms' charges, and gives any maximum of the density on a bond between two like atoms of a non-metal or metalloid to those atoms.", "The remaining notes are on the crystal's structure and ground state.", "The gap in r²SCAN is typically 20 to 30% too narrow, by our tests."], "values": {"mean_charges_e": {"K": 0.86, "Y": 2.06, "Si": 2.72, "S": -1.41}, "mean_basin_volumes_Å3": {"K": 22.2, "Y": 14.7, "Si": 5.3, "S": 32.8}}, "structure": {"cell": {"a": 6.408, "b": 6.622, "c": 8.594, "beta": 107.49}, "sites": [["K", "2a", 0.232, 0, 0.4353], ["Y", "2a", 0.2702, 0.0217, 0.9499], ["Si", "2a", 0.2785, 0.4846, 0.1751], ["S", "2a", 0.0791, 0.4311, 0.9324], ["S", "2a", 0.0816, 0.4856, 0.3308], ["S", "2a", 0.4759, 0.7489, 0.2018], ["S", "2a", 0.4814, 0.7526, 0.7783]], "relaxed_in": "r²SCAN", "starting_structure": "a calculated one from the Materials Project"}, "ground_state": {"method": "r²SCAN", "program": "our DFT code", "energy_above_hull_meV_per_atom": 0, "magnetic_order": "none"}, "run_times": {"this_property": ["Our DFT code, r²SCAN single point with Bader charges (14 atoms, 120 k-points): 9 s on 16 vCPUs (AMD EPYC)."]}}